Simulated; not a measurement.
{"formula": "Al2SiTe", "space_group": "I-42d", "property": "orbital make-up of the electronic states", "method": {"name": "r²SCAN+rVV10, with Löwdin's projections of the states", "program": "our DFT code", "known_error": "In our tests on 61 crystals, our DFT code and VASP agreed within 0.05 eV on a centre and 1 point on a share nine times in ten, but another choice of orbitals often changes a share by 10 to 60% of itself, and typically moves a centre by 0.1 eV, or by 0.3 for an early metal's d and 0.7 for a metal's p."}, "notes": ["Our DFT code projects the states on free atoms' orbitals, made orthogonal by Löwdin's method, and our own script averages over energy, so counts and shares are approximate.", "A shell's centre is the mean energy of the middle 80% of its filled states, over all its element's atoms, and its marks are the means around their 10% and 90% points. Its count includes its share of the bonds, so a formally empty shell has one too.", "Energies are from the valence-band top, and states are counted down to −17 eV. A shell may have gaps between its marks, so its centre is a mean and needn't be a level. Weight in a distant band can pull a mark far out, and the centre too.", "The shares of the highest filled and the lowest empty state are means over any states that are degenerate with them. Those within 0.3 eV can differ, since a flatter band nearby can outweigh that state.", "The rest of the states lies in shells that aren't named, such as most elements' outer s, or in no orbital, as between the atoms.", "These states are calculated without spin–orbit coupling, which would split Te 5p.", "The remaining notes are on the crystal's structure and ground state.", "The gap in r²SCAN+rVV10 is typically 20 to 30% too narrow, by our tests.", "With spin–orbit coupling a gap in r²SCAN+rVV10 is usually too narrow, so it needn't be nearer the real one than the gap without."], "structure": {"cell": {"a": 5.941, "c": 11.883}, "sites": [["Al", "8d", 0.2047, 0.25, 0.125], ["Si", "4a", 0, 0, 0], ["Te", "4b", 0, 0, 0.5]], "relaxed_in": "r²SCAN+rVV10", "starting_structure": "a calculated one from the Alexandria database"}, "values": {"filled_shells": {"Al 3p": {"electrons_per_atom": 1.8, "centre_eV": null, "lower_mark_eV": null, "upper_mark_eV": -0.8}, "Si 3p": {"electrons_per_atom": 3.3, "centre_eV": -2.01, "lower_mark_eV": -5.2, "upper_mark_eV": -0.6}, "Te 5s": {"electrons_per_atom": 1.6, "centre_eV": -11.83, "lower_mark_eV": -12.2, "upper_mark_eV": -8.8}, "Te 5p": {"electrons_per_atom": 4.3, "centre_eV": -3.34, "lower_mark_eV": -5.4, "upper_mark_eV": -1.2}}, "shares_within_0.3_eV_of_the_valence_band_top_percent": {"Si 3p": 49, "Te 5p": 28, "Al 3p": 19, "the rest": 4}, "shares_within_0.3_eV_of_the_conduction_band_bottom_percent": {"Al 3p": 64, "Te 5s": 11, "Si 3p": 3, "Te 5p": 2, "the rest": 21}, "shares_of_the_highest_filled_state_percent": {"Si 3p": 50, "Te 5p": 33, "Al 3p": 13, "the rest": 5}, "shares_of_the_lowest_empty_state_percent": {"Al 3p": 69, "Te 5s": 12, "the rest": 19}}, "ground_state": {"method": "r²SCAN+rVV10", "program": "our DFT code", "energy_above_hull_meV_per_atom": 41, "magnetic_order": "none"}, "notes_on_the_results": {"notes": ["Part of Al 3p lies far down, among the s bands, which pull its lower mark down to −10.0 eV, and can pull its centre too, which comes out at −3.65 eV, so neither is given as a value."]}, "run_times": {"this_property": ["Our DFT code, r²SCAN+rVV10 single point with density of states (8 atoms, 5×5×5 k-mesh, 11×11×11 k-mesh for the density of states): 16 s on 16 vCPUs (AMD EPYC)."]}}